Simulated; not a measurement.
{"formula": "Ba2PdSn", "space_group": "R3m", "property": "band gap", "method": {"name": "HSE06, without phonons or spin–orbit coupling", "program": "dft", "known_error": "In our tests HSE06 closed several narrow gaps, of up to 0.3 eV, and an optical one of 0.75 eV. A zero can also be false where the real crystal has a lower symmetry."}, "caution": "The crystal's structure or ground state is in some doubt; see the notes after the results.", "values": {"band_gap_eV": 0.0}, "structure": {"cell": {"a": 4.73, "c": 26.259}, "sites": [["Ba", "3a", 0, 0, 0], ["Ba", "3a", 0, 0, 0.1623], ["Pd", "3a", 0, 0, 0.4142], ["Sn", "3a", 0, 0, 0.7481]], "relaxed_in": "r²SCAN+rVV10", "starting_structure": "a calculated one from the Alexandria database"}, "ground_state": {"method": "r²SCAN+rVV10", "program": "dft", "energy_above_hull_meV_per_atom": 126, "band_gap_eV": 0.0, "band_gap_with_spin_orbit_eV": 0.0, "magnetic_order": "ferromagnetic", "kind_of_order_is_decided_in_this_method": false}, "notes_on_the_results": {"notes": ["Neither spin has a gap at the Fermi level in HSE06.", "Most of the net moment is lost in this run of HSE06.", "The remaining notes are on the crystal's structure and ground state.", "The magnetic order is undecided, since no order with opposed spins was tried. DFT often gives a metal weak moments that the real one lacks, so this one's may not be real."]}, "run_times": {"this_property": ["HSE06 single point with band energies (4 atoms, 100 k-points, bands at 6 k-points, spin-polarised): 52 s on 16 vCPUs (AMD EPYC)."]}}